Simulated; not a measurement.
{"fragment": "ScCl3", "formula": "ScCl3", "covered_by": "Al*, 19 in the cell, or 16.4 a nm²", "face": "Al₃Sc(111)", "about": "Part of a network of reactions for the thermal atomic layer deposition of Al3Sc on itself. The slab was cut from the crystal at rev-vdW-DF2's lattice (a = 4.094 Å), and is 7.3 Å thick, with its lowest 50% of atoms held and Al and Sc outermost. In rev-vdW-DF2 it had the lowest surface energy of 9 endings of 5 low-index faces that aren't polar, each in its smallest cell, at chemical potentials midway between those of the film's equilibria with its two neighbouring solids. In rev-vdW-DF2's tests of this slab with Cl, CO and an adatom, a finer k-mesh than the energies' moved an energy of adsorption by up to 0.03 eV (2.3%), a wider cell (where the site was the same) by 0.04 eV (2.8%), and more held layers by 0.11 eV (7.6%), where the percentages are of those energies' mean size.", "method": "Plane-wave PAW DFT in our DFT code. rev-vdW-DF2 made the structures and vibrations, from starts that learned potentials proposed, and r²SCAN+rVV10, optB88-vdW and RPBE are single points on those structures. optB88-vdW is close kin to rev-vdW-DF2, so their agreement shows little. RPBE has no dispersion, so it binds large fragments too weakly, to the slab and to each other. A star marks what is adsorbed. Energies are electronic, with no zero-point energy unless they say so. PET-MAD ran with D3 dispersion. The slab is Al48Sc16, with its lowest 32 atoms held, in a cell of 1.16 nm² by 27.5 Å, with a dipole correction. Its k-mesh is 2×2 shifted for structures and 3×3 shifted for energies, which are extrapolated from a Gaussian smearing of 0.2 eV. Each energy had a search for lower electronic states. rev-vdW-DF2's also tested for a magnet, and the other methods have spin only where it found one. In a bond or a structure the slab's atoms are marked (s) and the layer's (l), and z is from the slab's highest atom under the layer alone. Atoms count as bonded within 1.22 times the sum of their covalent radii plus 0.1 Å, and hollows of different stacking aren't told apart. Wavenumbers are with the slab held still, so by the reduced mass the stretch of a bond to one of its atoms is too low, by up to about half where that atom is much the lighter. The layer is held still too, so the stretch of a heavy atom's bond to one of its light atoms can be several times too low. The layer serves as the surface. Its atoms stay near their places in the lowest arrangement found in which all touch the slab, and none of the slab's moves by over about 1.8 Å. Each energy is taken against that layer alone. Whatever the equation names is added to the whole layer. Whether such a layer would form, or last at a process's temperature, isn't tested here.", "the_layer_alone_in_rev-vdW-DF2": {"copies_by_their_bonds": {"Al to 2 Al and 1 Sc": 5, "Al to 1 Al": 5, "Al to 1 Al and 1 Sc": 4, "Al to 1 Sc": 2, "Al to 3 Al": 2, "Al to 2 Al": 1}, "contacts_of_bonding_length_between_copies": {"Al–Al": 57}}, "known_errors": ["Against 9 binding energies of H, O and small molecules on Ru, Rh and Ir, derived from measurements, the mean absolute error was 0.33 eV (29% of the mean size) in rev-vdW-DF2, 0.49 (43%) in r²SCAN+rVV10, 0.33 (29%) in optB88-vdW and 0.29 (25%) in RPBE. In rev-vdW-DF2, all of them were too strong. RPBE's error is mostly that of NH₃ and two alkanes, which it binds too weakly or not at all. In rev-vdW-DF2, 7 differences between them of over 0.2 eV (0.61 on average) were 25% off, and 100% had the right sign. So rev-vdW-DF2 missed our pass mark (0.2 eV and 25%, with differences under 50% off and 85% right in sign). Trends between faces are barely tested. No measured case had a halogen, a precursor or a large ligand, or was on Mo or a compound.", "In all 26 whole reactions that were checked against tabulated enthalpies (of metal halides, carbonyls and RuO₄), all four methods put the way from the gaseous precursor to the film too far uphill, by a mean 1.6 to 1.9 eV a molecule (47% to 57% of the mean size). Their spread doesn't show this error, and how it's shared among the steps is unknown.", "That check is of clean faces. Among spectators only two values were checked, water's binding among O on Ru and CO's barrier to burning among O on Rh (with 0.44 of a layer, against the measured 0.5), and the mean absolute error was 0.18 eV (20% of the mean size) in rev-vdW-DF2, 0.33 (37%) in r²SCAN+rVV10, 0.18 (21%) in optB88-vdW and 0.27 (30%) in RPBE. These are too few for a pass.", "A lower arrangement may exist. A fragment that is no step's reactant has seldom had such a start.", "Of 161 random states and tops on covered faces, a search twice as long from another seed found one lower by over 0.1 eV for 29 (18%), by 1.12 eV at most, and only a higher one for 25. It found one for 1 of the 2 that had none.", "In 14 random cases with no spin in the narrower cells, VASP's r²SCAN+rVV10 gave the saddles' heights over their two ends within 0.008 eV of this program's on average (1.0% of their mean size), and 0.04 eV at worst."], "search": "The learned potential PET-MAD relaxed 112 starts, and then 64 changes to the lowest. The starts brought the free molecule down onto the layer, and as that could bond its centre to the surface, 48 more were docked. Another learned potential relaxed the lowest again, with more starts. DFT relaxed 5 of the proposed structures.", "reaction": "ScCl3(g) → ScCl3*", "its_energy_eV": {"covered": {"rev-vdW-DF2": -2.81, "r²SCAN+rVV10": -2.67, "optB88-vdW": -2.96, "RPBE": -1.74, "range": "1.22 eV, 48% of their mean size (0.29 eV without RPBE)", "signs": "agree"}, "clean": {"rev-vdW-DF2": -2.97, "r²SCAN+rVV10": -3.12, "optB88-vdW": -3.06, "RPBE": -1.82}}, "rise_from_the_clean_face_eV": {"rev-vdW-DF2": 0.16, "r²SCAN+rVV10": 0.45, "optB88-vdW": 0.1, "RPBE": 0.08, "range": "0.37 eV, 187% of their mean size (0.35 eV without RPBE)", "signs": "agree"}, "in_rev-vdW-DF2": {"bonded": "Sc to 7 Al; Cl to 1 Al (×3)", "bonded_on_the_clean_face": "Sc to 3 Al; Cl to 1 Sc (×3)", "bonds_to_the_slab_Å": {"Sc1–Al(l)": [2.88, 2.97, 2.99, 3.03, 3.03, 3.03, 3.34], "Cl2–Al(l)": [2.34], "Cl3–Al(l)": [2.33], "Cl4–Al(l)": [2.31]}, "own_bonds_Å": {"Sc1–Cl2": 2.53, "Sc1–Cl3": 2.54, "Sc1–Cl4": 2.55}, "bader_charge_e": -0.87, "bader_charges_e": {"Sc1": 1.54, "Cl2": -0.8, "Cl3": -0.8, "Cl4": -0.8}, "work_function_eV": {"the_layer_alone": 4.2, "with_it": 4.44}, "structure_Å": "Sc1 0.00 0.00 4.57; Cl2 -1.93 1.21 5.68; Cl3 0.53 -2.26 5.60; Cl4 1.88 1.33 5.67; Al(l) -1.11 -0.72 2.02; Al(l) -0.27 1.92 2.24; Al(l) 2.22 1.58 3.39; Al(l) -2.60 1.06 3.44; Al(l) -2.66 -1.88 3.82; Al(l) 1.66 -0.79 2.21; Al(l) 0.19 -2.77 3.36"}, "doubts": ["Some of these results are doubtful; see the notes after them."], "notes_on_the_results": {"doubts": ["ScCl3* moves distant atoms of the slab or the layer by up to 0.76 Å, so its energy may include a change of the face itself."]}, "run_times": ["a search for a fragment's layers with the learned potential PET-MAD (84 atoms): 1,716 s on 16 vCPUs (AMD EPYC).", "anneals by molecular dynamics, and relaxations with a learned potential, and not DFT (83 atoms): 96 s on one shared H100.", "relaxations with a learned potential, and not DFT, 2 runs (83 to 87 atoms): 1 to 20 s each on one shared H100.", "rev-vdW-DF2 relaxation of a slab in our DFT code, 10 runs (83 to 87 atoms): 59 to 188 s each on 16 vCPUs (AMD EPYC, Intel Xeon).", "rev-vdW-DF2 single point on a slab in our DFT code, with a search for lower electronic states, 4 runs (83 to 87 atoms): 43 to 575 s each on 16 vCPUs (AMD EPYC, Intel Xeon).", "a search for a fragment's poses with the learned potential PET-MAD (87 atoms): 687 s on 16 vCPUs (AMD EPYC).", "r²SCAN+rVV10 single point on a slab in our DFT code, with a search for lower electronic states, 2 runs (83 to 87 atoms): 122 to 250 s each on 16 vCPUs (AMD EPYC, Intel Xeon).", "optB88-vdW single point on a slab in our DFT code, with a search for lower electronic states, 2 runs (83 to 87 atoms): 40 to 76 s each on 16 vCPUs (AMD EPYC).", "RPBE single point on a slab in our DFT code, with a search for lower electronic states, 2 runs (83 to 87 atoms): 32 to 65 s each on 16 vCPUs (AMD EPYC, Intel Xeon).", "rev-vdW-DF2 force constants of an adsorbate by finite differences in our DFT code (87 atoms): 180 s on 16 vCPUs (AMD EPYC)."]}